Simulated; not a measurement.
{"formula": "Ca12MgPd5", "space_group": "Immm", "property": "plasma frequency and Fermi velocity", "method": {"name": "r²SCAN", "program": "The DFT code and BoltzTraP2 26.3.1", "known_error": "In our tests on 28 metals, its plasma frequencies missed the measured ones by 13% in the median and were mostly too high, most of all in the magnets Fe and FeSn, at 1.7 and 2.6 times the measured."}, "notes": ["BoltzTraP2 interpolated the bands from 1245 irreducible k-points. The sums over the Fermi surface are at 300 K, without spin–orbit coupling. The plasma frequency is Drude's, unscreened. All electrons are taken to have one mean free path λ, which isn't calculated. Correlations that make electrons heavier are left out."], "structure": {"cell": {"a": 9.674, "b": 9.998, "c": 11.011}, "sites": [["Ca", "8l", 0, 0.1876, 0.2708], ["Ca", "8m", 0.3209, 0, 0.1623], ["Ca", "8n", 0.2153, 0.3268, 0], ["Mg", "2a", 0, 0, 0], ["Pd", "2c", 0.5, 0.5, 0], ["Pd", "4h", 0, 0.3194, 0.5], ["Pd", "4j", 0.5, 0, 0.3731]], "relaxed_in": "r²SCAN", "starting_structure": "a calculated one from the Alexandria database"}, "values": {"plasma_frequency_eV": 2.7, "rms_fermi_velocity_1e5_m_per_s": 3.52, "resistivity_times_mean_free_path_1e-16_ohm_m2": 25.6, "lowest_plasma_frequency_eV": 2.64, "highest_plasma_frequency_eV": 2.8, "resistivity_times_mean_free_path_along_best_axis_1e-16_ohm_m2": 24.0, "resistivity_times_mean_free_path_along_worst_axis_1e-16_ohm_m2": 26.7}, "ground_state": {"method": "r²SCAN", "program": "dft", "energy_above_hull_meV_per_atom": 48, "magnetic_order": "none"}, "notes_on_the_results": {"notes": ["The plasma frequency is 2.80 eV along b, 2.65 along a and 2.64 along c, with a root mean square of 2.70. On their own k-mesh, these sums have 0.66 states per eV and atom at the Fermi level.", "The resistivity times λ is 24.0 × 10⁻¹⁶ Ω m² along b, 26.4 along c and 26.7 along a, with a harmonic mean of 25.6."]}, "run_times": {"this_property": ["r²SCAN single point with band energies, 10 runs (18 atoms, 96 k-points): from 23 s (bands at 38 k-points) to 2.5 min (bands at 622 k-points) on 16 vCPUs (Intel Xeon), summing to 13 min.", "BoltzTraP2, band interpolation and Boltzmann transport, 5 runs (18 atoms, 9 bands): from 2 s (38 irreducible k-points) to 10 s (1,245 irreducible k-points) on 4 vCPUs (AMD EPYC), summing to 19 s.", "Together these used 3.5 vCPU-hours."]}}